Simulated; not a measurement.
{"formula": "BaAuSeF", "space_group": "Cmme", "property": "dielectric response", "method": {"name": "r²SCAN perturbation theory, at 0 K", "program": "dft", "known_error": "In our tests against measurements, in r²SCAN, electronic permittivities over 5, in transition metals' compounds, were typically 16% too high (12 crystals), and static ones under 20 in those compounds were 13% off (10, mostly measured at room temperature)."}, "notes": ["The indices and the reflectance, at normal incidence, hold well below the gap and above the vibrations, and the polarisability is by Clausius and Mossotti's relation. A single permittivity is a mean over directions, and the single index and the reflectance follow from the mean electronic permittivity. The principal indices are listed lowest first, and the birefringence is their spread.", "Tensors have x along a and y in the plane of a and b, and a Born tensor is that of the atom at its site's listed position, with a row for each direction of the field.", "The listed frequencies are harmonic, at Γ and transverse, with each degenerate set given once. Stability away from Γ wasn't calculated.", "The values leave out spin–orbit coupling.", "The remaining notes are on the crystal's structure and ground state.", "In our tests on compounds of Rh, Ir, Pd, Pt or Au with oxygen or a halogen, the gap in r²SCAN was typically 30 to 50% narrower than HSE06's, which may itself be too wide.", "With spin–orbit coupling a gap in r²SCAN is usually too narrow, so it needn't be nearer the real one than the gap without."], "caution": "Some of these results are doubtful; see the notes after them.", "values": {"static_permittivity": 11.0, "electronic_permittivity": 5.29, "ionic_permittivity": 5.7, "refractive_index": 2.3, "principal_refractive_indices": [2.082, 2.298, 2.5], "birefringence": 0.419, "reflectance_below_the_gap": 0.155, "electronic_polarisability_Å3_per_formula_unit": 13.3, "static_permittivity_tensor": [[9.44, 0, 0], [0, 11.5, 0], [0, 0, 12.0]], "electronic_permittivity_tensor": [[5.28, 0, 0], [0, 6.25, 0], [0, 0, 4.33]], "born_charges_e": [{"site": "Ba", "mean": 2.97, "tensor": [[2.67, 0, 0], [0, 2.84, 0], [0, 0, 3.39]]}, {"site": "Au", "mean": 0.47, "tensor": [[0.46, 0, 0], [0, 0.71, -1.21], [0, -0.57, 0.25]]}, {"site": "Se", "mean": -1.68, "tensor": [[-1.66, 0, 0], [0, -2.03, 0], [0, 0, -1.36]]}, {"site": "F", "mean": -1.76, "tensor": [[-1.47, 0, 0], [0, -1.52, 0], [0, 0, -2.28]]}], "infrared_active_frequencies_cm-1": [41, 51, 59, 68, 69, 109, 189, 195, 207, 209, 261], "permittivity_that_each_adds": [0.04, 0.06, 0.55, 0.17, 1.34, 0.56, 0.79, 1.01, 0.02, 0.78, 0.38], "other_optical_frequencies_cm-1": [43, 59, 84, 111, 121, 172, 200, 203, 228, 231], "highest_polar_longitudinal_frequency_cm-1": 318}, "structure": {"cell": {"a": 6.34, "b": 6.42, "c": 9.298}, "sites": [["Ba", "4g", 0, 0.25, 0.3456], ["Au", "4c", 0, 0, 0], ["Se", "4g", 0, 0.25, 0.7991], ["F", "4b", 0.25, 0, 0.5]], "relaxed_in": "r²SCAN", "starting_structure": "a guess, made by putting other elements into another crystal's structure, and relaxing or resizing it with learned potentials"}, "ground_state": {"method": "r²SCAN", "program": "dft", "energy_above_hull_meV_per_atom": 0, "magnetic_order": "none"}, "notes_on_the_results": {"notes": ["The k-mesh may be coarse for the vibrations. It wasn't refined further, since a small error in their forces would change the static permittivity by under 4%.", "Of the 5.70 that the ions add to the mean permittivity, 1.34 comes from the vibration at 69 cm⁻¹ (kinetic energy 61% Ba, 25% Au and 12% Se), 1.01 from that at 195 cm⁻¹ (73% F and 11% Ba) and 0.79 from that at 189 cm⁻¹ (87% F and 13% Ba). The lowest vibration that adds 0.1 or more is at 59 cm⁻¹ (51% Ba and 42% Au), and adds 0.55. The polar vibrations' mean frequency, weighted by what each adds and taken over inverse squares, is 97 cm⁻¹. That leaves out those under 59 cm⁻¹, which together add only 0.09.", "The lowest optical vibration's kinetic energy is 51% Au and 42% Ba, and the highest one's 64% F and 23% Se.", "The structure's symmetry forbids piezoelectricity."]}, "run_times": {"this_property": ["r²SCAN DFPT Γ-point phonons, permittivity and Born charges with their ground state (8 atoms, 72 k-points, further k-points of its own for the field's response): 43 s on 16 vCPUs (AMD EPYC)."]}}